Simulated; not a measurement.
{"material": "monolayer ZrS₂ on TaN(100)", "family": "contacts to monolayer semiconductors", "design": {"channel": "ZrS2", "contact": "TaN", "face": null}, "system": "monolayer ZrS₂ on TaN(100)", "channel": "ZrS₂", "contact": "TaN", "contact_structure": "rock salt", "contact_face": "(100)", "method": "One unstrained sheet on a slab of the contact, relaxed in r²SCAN+rVV10 by our DFT code, with 0.1 eV of Gaussian smearing, from a structure that the learned potential PET-MAD had chosen and relaxed. The free sheet's HSE06 band edges, with spin–orbit shifts from r²SCAN in VASP, are placed by the electrostatic potential at the sheet's innermost atoms. The values are the cells' weighted mean.", "check_against_measurements": {"summary": "Against published spectra of 18 monolayers on clean conductors (such as those of Bruix et al.), hole barriers were 0.20 eV off (root mean square, and 0.64 at worst), and the change from one channel to another 0.13 eV off, while three monolayer transistors' electron barriers (Xing et al. and Liu et al.) were 0.16 to 0.63 eV under the calculated ones. The change from one contact to another is much less sure: in those spectra it was 0.23 eV off, no better than predicting no change (0.20), and in devices, mostly of thicker flakes that were calculated as one sheet, it was 0.34 eV off against 0.42, a gain that rests on one laboratory's series, with only 5 of 14 large calculated changes measured at half their size or more. One more measured contact gave no result, as its relaxation didn't settle. A later comparison, with one spectrum each of MoSSe, WSSe, PtTe₂, phosphorene, arsenene and PbI₂ (such as that of Sakano et al.), was worse: their hole barriers were 0.38 eV off (0.73 for phosphorene), and a change of channel 0.41 eV, against 0.73 for predicting none. Beyond those, only the dichalcogenides of Mo and W, PtSe₂, InSe and GaSe were compared. The other properties, the metallic compounds and most of the other contacts weren't.", "properties": {"electron barrier": {"bar": "missed, with an error of 0.23 eV in a change of contact in spectra, against 0.20 for predicting no change, though it met the bar in devices and, over all the spectra, for a change of channel", "least_change_taken_as_resolved": "0.45 eV"}, "hole barrier": {"bar": "missed, with an error of 0.23 eV in a change of contact in spectra, against 0.20 for predicting no change, though it met the bar in devices and, over all the spectra, for a change of channel", "least_change_taken_as_resolved": "0.45 eV"}}, "failed": {"a barrier's change between two contacts, against spectra": "an error in a change of 0.23 eV, against a bar of 0.40 and 0.20 for predicting no change, though it beat that against devices"}}, "limits": "This is an ideal, clean and static contact to an undoped sheet, unlike a metal that is evaporated straight onto one. The free sheet's edges are moved rigidly, which leaves out the contact's screening of the gap and the mixing of their states. Barriers read from transistors can be far lower. Only pure Fe, Co and Ni have spin, and no charge density wave is looked for, though a contact's free top layer can relax into one. The sheet can shift one thin slab's work function by up to about 0.3 eV.", "caution": "Some of these results are doubtful; see the notes after them.", "definitions": "The electron barrier is the sheet's conduction edge less the Fermi level, and the hole barrier the Fermi level less its valence edge. The spacing is between the two facing planes of atoms. The work of separation parts the two without letting either relax.", "free_sheet": {"structure": "1T", "lattice_A": [3.678, 3.678], "ionisation_energy_eV": 7.059, "electron_affinity_eV": 5.073}, "values": {"electron_barrier_eV": 0.362, "hole_barrier_eV": 1.624, "work_function_of_slab_underside_eV": 3.133, "vacuum_level_change_on_adding_sheet_eV": 2.064, "rigid_work_of_separation_J_per_m2": 2.146, "spacing_between_outer_planes_A": 2.488}, "cells": [{"contact_thickness": "4 planes", "contact_strains": [0.0269, -0.0119], "area_A2": 58.58, "weight": 0.5, "values": {"electron_barrier_eV": 0.329, "hole_barrier_eV": 1.657, "work_function_of_slab_underside_eV": 3.138, "vacuum_level_change_on_adding_sheet_eV": 2.039, "rigid_work_of_separation_J_per_m2": 2.025, "spacing_between_outer_planes_A": 2.487}, "largest_force_eV_per_A": 0.024, "structure_from_learned_potential": {"cell_A": [[-0.0, 6.371, 0.0], [-9.195, -3.185, 0.0], [0.0, 0.0, 26.355]], "symbols": ["Zr", "S", "S", "Zr", "S", "S", "Zr", "S", "S", "Zr", "S", "S", "Zr", "S", "S", "Ta", "Ta", "Ta", "Ta", "Ta", "Ta", "N", "N", "N", "N", "N", "N", "Ta", "Ta", "Ta", "Ta", "Ta", "Ta", "N", "N", "N", "N", "N", "N", "Ta", "Ta", "Ta", "Ta", "Ta", "Ta", "N", "N", "N", "N", "N", "N", "Ta", "Ta", "Ta", "Ta", "Ta", "Ta", "N", "N", "N", "N", "N", "N"], "positions_A": [[-8.289, -1.084, 17.964], [-8.251, 1.068, 19.355], [-6.414, -0.024, 16.409], [-4.606, -1.067, 17.959], [-4.606, 1.092, 19.318], [-2.798, -0.027, 16.408], [-6.45, 2.121, 17.876], [-6.443, 4.212, 19.349], [-4.607, 3.216, 16.38], [-0.924, -1.083, 17.965], [-0.962, 1.07, 19.354], [0.789, 0.012, 16.394], [-2.763, 2.121, 17.873], [-2.77, 4.211, 19.348], [-0.806, 3.2, 16.396], [0.156, -0.0, 13.805], [-2.962, -0.008, 13.808], [-6.242, -0.005, 13.809], [-0.17, 3.183, 13.806], [-3.203, 3.175, 13.752], [-6.011, 3.177, 13.753], [-7.661, -1.581, 13.941], [-1.54, 1.57, 13.947], [-4.604, 1.486, 13.938], [-7.666, 1.571, 13.946], [-1.542, 4.79, 13.941], [-4.602, 4.875, 13.923], [-7.663, 1.593, 11.771], [-1.533, 4.778, 11.771], [-4.598, -1.593, 11.771], [-7.663, -1.593, 11.771], [-1.533, 1.593, 11.771], [-4.598, 1.593, 11.771], [-6.13, 3.185, 11.522], [0.0, 0.0, 11.522], [-3.065, 0.0, 11.522], [-6.13, 0.0, 11.522], [0.0, 3.185, 11.522], [-3.065, 3.185, 11.522], [-6.13, 0.0, 9.277], [0.0, 3.185, 9.277], [-3.065, 3.185, 9.277], [-6.13, 3.185, 9.277], [0.0, 0.0, 9.277], [-3.065, 0.0, 9.277], [-4.598, 1.593, 9.518], [-7.663, 1.593, 9.518], [-1.533, 4.778, 9.518], [-4.598, -1.593, 9.518], [-7.663, -1.593, 9.518], [-1.533, 1.593, 9.518], [-4.598, -1.593, 7.346], [-7.663, -1.593, 7.346], [-1.533, 1.593, 7.346], [-4.598, 1.593, 7.346], [-7.663, 1.593, 7.346], [-1.533, 4.778, 7.346], [-3.065, 0.0, 7.0], [-6.13, 0.0, 7.0], [0.0, 3.185, 7.0], [-3.065, 3.185, 7.0], [-6.13, 3.185, 7.0], [0.0, 0.0, 7.0]]}, "structure_after_dft": {"cell_A": [[-0.0, 6.371, 0.0], [-9.195, -3.185, 0.0], [0.0, 0.0, 26.355]], "symbols": ["Zr", "S", "S", "Zr", "S", "S", "Zr", "S", "S", "Zr", "S", "S", "Zr", "S", "S", "Ta", "Ta", "Ta", "Ta", "Ta", "Ta", "N", "N", "N", "N", "N", "N", "Ta", "Ta", "Ta", "Ta", "Ta", "Ta", "N", "N", "N", "N", "N", "N", "Ta", "Ta", "Ta", "Ta", "Ta", "Ta", "N", "N", "N", "N", "N", "N", "Ta", "Ta", "Ta", "Ta", "Ta", "Ta", "N", "N", "N", "N", "N", "N"], "positions_A": [[-8.28, -1.069, 17.944], [-8.255, 1.085, 19.314], [-6.422, -0.025, 16.374], [-4.609, -1.065, 17.916], [-4.614, 1.096, 19.279], [-2.795, -0.025, 16.374], [-6.432, 2.125, 17.825], [-6.446, 4.219, 19.313], [-4.608, 3.222, 16.28], [-0.935, -1.07, 17.945], [-0.976, 1.088, 19.312], [0.802, 0.018, 16.375], [-2.782, 2.125, 17.82], [-2.785, 4.219, 19.312], [-0.824, 3.207, 16.373], [0.246, -0.009, 13.819], [-2.927, 0.005, 13.818], [-6.273, -0.011, 13.819], [-0.247, 3.188, 13.819], [-3.222, 3.172, 13.771], [-5.968, 3.157, 13.772], [-7.661, -1.557, 13.942], [-1.526, 1.543, 13.952], [-4.595, 1.428, 13.919], [-7.664, 1.534, 13.956], [-1.539, 4.831, 13.945], [-4.601, 4.919, 13.894], [-7.663, 1.593, 11.783], [-1.533, 4.778, 11.783], [-4.598, -1.593, 11.783], [-7.663, -1.593, 11.783], [-1.533, 1.593, 11.783], [-4.598, 1.593, 11.783], [-6.13, 3.185, 11.546], [0.0, 0.0, 11.546], [-3.065, 0.0, 11.546], [-6.13, 0.0, 11.546], [0.0, 3.185, 11.546], [-3.065, 3.185, 11.546], [-6.13, 0.0, 9.294], [0.0, 3.185, 9.294], [-3.065, 3.185, 9.294], [-6.13, 3.185, 9.294], [0.0, 0.0, 9.294], [-3.065, 0.0, 9.294], [-4.598, 1.593, 9.504], [-7.663, 1.593, 9.504], [-1.533, 4.778, 9.504], [-4.598, -1.593, 9.504], [-7.663, -1.593, 9.504], [-1.533, 1.593, 9.504], [-4.598, -1.593, 7.378], [-7.663, -1.593, 7.378], [-1.533, 1.593, 7.378], [-4.598, 1.593, 7.378], [-7.663, 1.593, 7.378], [-1.533, 4.778, 7.378], [-3.065, 0.0, 6.992], [-6.13, 0.0, 6.992], [0.0, 3.185, 6.992], [-3.065, 3.185, 6.992], [-6.13, 3.185, 6.992], [0.0, 0.0, 6.992]]}}, {"contact_thickness": "5 planes", "contact_strains": [0.0269, -0.0119], "area_A2": 58.58, "weight": 0.5, "values": {"electron_barrier_eV": 0.394, "hole_barrier_eV": 1.592, "work_function_of_slab_underside_eV": 3.127, "vacuum_level_change_on_adding_sheet_eV": 2.089, "rigid_work_of_separation_J_per_m2": 2.268, "spacing_between_outer_planes_A": 2.49}, "largest_force_eV_per_A": 0.03, "structure_from_learned_potential": {"cell_A": [[-0.0, 6.371, 0.0], [-9.195, -3.185, 0.0], [0.0, 0.0, 28.572]], "symbols": ["Zr", "S", "S", "Zr", "S", "S", "Zr", "S", "S", "Zr", "S", "S", "Zr", "S", "S", "Ta", "Ta", "Ta", "Ta", "Ta", "Ta", "N", "N", "N", "N", "N", "N", "Ta", "Ta", "Ta", "Ta", "Ta", "Ta", "N", "N", "N", "N", "N", "N", "Ta", "Ta", "Ta", "Ta", "Ta", "Ta", "N", "N", "N", "N", "N", "N", "Ta", "Ta", "Ta", "Ta", "Ta", "Ta", "N", "N", "N", "N", "N", "N", "Ta", "Ta", "Ta", "Ta", "Ta", "Ta", "N", "N", "N", "N", "N", "N"], "positions_A": [[-13.292, 2.115, 20.165], [-13.345, 4.273, 21.534], [-11.545, 3.194, 18.589], [-9.619, 2.125, 20.12], [-9.641, 4.234, 21.572], [-7.846, 3.23, 18.566], [-11.473, 5.302, 20.151], [-11.446, 7.437, 21.564], [-9.573, 6.362, 18.6], [-5.958, 2.137, 20.055], [-5.943, 4.214, 21.544], [-4.008, 3.222, 18.562], [-7.796, 5.3, 20.178], [-7.766, 7.467, 21.533], [-5.976, 6.338, 18.593], [0.017, 0.026, 16.03], [-2.855, -0.026, 16.074], [-6.147, 0.058, 16.07], [-0.016, 3.112, 16.075], [-3.279, 3.178, 16.069], [-6.112, 3.118, 15.99], [-7.615, -1.61, 16.004], [-1.558, 1.647, 16.046], [-4.57, 1.501, 16.049], [-7.705, 1.595, 16.026], [-1.523, 4.692, 16.03], [-4.614, 4.842, 16.01], [-7.663, 1.593, 13.801], [-1.533, 4.778, 13.801], [-4.598, -1.593, 13.801], [-7.663, -1.593, 13.801], [-1.533, 1.593, 13.801], [-4.598, 1.593, 13.801], [-6.13, 3.185, 13.987], [0.0, 0.0, 13.987], [-3.065, 0.0, 13.987], [-6.13, 0.0, 13.987], [0.0, 3.185, 13.987], [-3.065, 3.185, 13.987], [-6.13, 0.0, 11.805], [0.0, 3.185, 11.805], [-3.065, 3.185, 11.805], [-6.13, 3.185, 11.805], [0.0, 0.0, 11.805], [-3.065, 0.0, 11.805], [-4.598, 1.593, 11.496], [-7.663, 1.593, 11.496], [-1.533, 4.778, 11.496], [-4.598, -1.593, 11.496], [-7.663, -1.593, 11.496], [-1.533, 1.593, 11.496], [-4.598, -1.593, 9.28], [-7.663, -1.593, 9.28], [-1.533, 1.593, 9.28], [-4.598, 1.593, 9.28], [-7.663, 1.593, 9.28], [-1.533, 4.778, 9.28], [-3.065, 0.0, 9.55], [-6.13, 0.0, 9.55], [0.0, 3.185, 9.55], [-3.065, 3.185, 9.55], [-6.13, 3.185, 9.55], [0.0, 0.0, 9.55], [-3.065, 3.185, 7.354], [-6.13, 3.185, 7.354], [0.0, 0.0, 7.354], [-3.065, 0.0, 7.354], [-6.13, 0.0, 7.354], [0.0, 3.185, 7.354], [-1.533, 4.778, 7.0], [-4.598, -1.593, 7.0], [-7.663, -1.593, 7.0], [-1.533, 1.593, 7.0], [-4.598, 1.593, 7.0], [-7.663, 1.593, 7.0]]}, "structure_after_dft": {"cell_A": [[-0.0, 6.371, 0.0], [-9.195, -3.185, 0.0], [0.0, 0.0, 28.572]], "symbols": ["Zr", "S", "S", "Zr", "S", "S", "Zr", "S", "S", "Zr", "S", "S", "Zr", "S", "S", "Ta", "Ta", "Ta", "Ta", "Ta", "Ta", "N", "N", "N", "N", "N", "N", "Ta", "Ta", "Ta", "Ta", "Ta", "Ta", "N", "N", "N", "N", "N", "N", "Ta", "Ta", "Ta", "Ta", "Ta", "Ta", "N", "N", "N", "N", "N", "N", "Ta", "Ta", "Ta", "Ta", "Ta", "Ta", "N", "N", "N", "N", "N", "N", "Ta", "Ta", "Ta", "Ta", "Ta", "Ta", "N", "N", "N", "N", "N", "N"], "positions_A": [[-13.798, 2.095, 20.108], [-13.776, 4.269, 21.431], [-11.967, 3.096, 18.561], [-10.087, 2.104, 20.161], [-10.186, 4.267, 21.473], [-8.41, 3.204, 18.524], [-12.009, 5.316, 19.888], [-11.948, 7.374, 21.461], [-9.954, 6.394, 18.549], [-6.363, 2.102, 19.924], [-6.432, 4.181, 21.462], [-4.626, 3.23, 18.392], [-8.301, 5.288, 20.156], [-8.198, 7.448, 21.478], [-6.422, 6.28, 18.54], [-0.03, -0.016, 16.061], [-2.787, 0.01, 16.076], [-6.105, -0.016, 16.05], [-0.144, 3.265, 16.045], [-3.362, 3.163, 16.081], [-6.022, 3.162, 16.047], [-7.661, -1.56, 15.946], [-1.534, 1.692, 15.993], [-4.582, 1.448, 16.009], [-7.653, 1.552, 15.97], [-1.58, 4.705, 16.02], [-4.593, 4.908, 15.98], [-7.663, 1.593, 13.77], [-1.533, 4.778, 13.77], [-4.598, -1.593, 13.77], [-7.663, -1.593, 13.77], [-1.533, 1.593, 13.77], [-4.598, 1.593, 13.77], [-6.13, 3.185, 13.97], [0.0, 0.0, 13.97], [-3.065, 0.0, 13.97], [-6.13, 0.0, 13.97], [0.0, 3.185, 13.97], [-3.065, 3.185, 13.97], [-6.13, 0.0, 11.784], [0.0, 3.185, 11.784], [-3.065, 3.185, 11.784], [-6.13, 3.185, 11.784], [0.0, 0.0, 11.784], [-3.065, 0.0, 11.784], [-4.598, 1.593, 11.475], [-7.663, 1.593, 11.475], [-1.533, 4.778, 11.475], [-4.598, -1.593, 11.475], [-7.663, -1.593, 11.475], [-1.533, 1.593, 11.475], [-4.598, -1.593, 9.27], [-7.663, -1.593, 9.27], [-1.533, 1.593, 9.27], [-4.598, 1.593, 9.27], [-7.663, 1.593, 9.27], [-1.533, 4.778, 9.27], [-3.065, 0.0, 9.509], [-6.13, 0.0, 9.509], [0.0, 3.185, 9.509], [-3.065, 3.185, 9.509], [-6.13, 3.185, 9.509], [0.0, 0.0, 9.509], [-3.065, 3.185, 7.36], [-6.13, 3.185, 7.36], [0.0, 0.0, 7.36], [-3.065, 0.0, 7.36], [-6.13, 0.0, 7.36], [0.0, 3.185, 7.36], [-1.533, 4.778, 6.967], [-4.598, -1.593, 6.967], [-7.663, -1.593, 6.967], [-1.533, 1.593, 6.967], [-4.598, 1.593, 6.967], [-7.663, 1.593, 6.967]]}}], "notes_on_the_results": {"notes": ["the sheet is bound by over 2 J/m², so mixed states probably fill its gap, and the barriers only say where the free sheet's edges would lie"]}, "run_times": ["starting structure from the learned potential PET-MAD, 2 runs (63 to 75 atoms): 51 to 79 s each on 16 vCPUs (AMD EPYC).", "r²SCAN+rVV10 relaxation in our DFT code, 2 runs (63 to 75 atoms): 346 to 674 s each on 16 vCPUs (AMD EPYC).", "r²SCAN+rVV10 single point in our DFT code (63 atoms): 87 s on 16 vCPUs (AMD EPYC).", "r²SCAN+rVV10 single points on the whole and its two parts in our DFT code, 2 runs (63 to 75 atoms): 120 to 136 s each on 16 vCPUs (AMD EPYC, Intel Xeon).", "r²SCAN+rVV10 single point in our DFT code (75 atoms): 199 s on 60 vCPUs (Intel Xeon)."]}